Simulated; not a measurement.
{"formula": "ScCoGe", "space_group": "Pnma", "property": "surface energy and work function", "of": {"face": "(1 0 0)", "termination": "Sc, with Co at 0.94 Å beneath it as cut"}, "method": {"name": "r²SCAN on a slab", "program": "dft", "known_error": "In our r²SCAN tests on four faces of Fe and Ni, work functions were 0.25 to 1.0 eV too low, and Fe's mean surface energy matched measurement; other magnets' are untested."}, "notes": ["The slab was started in the crystal's magnetic order, and no other was tried at the face.", "The surface stress is rough: in our test on one face of a metal, it went from 0.8 to 1.9 N/m with the mesh and the thickness.", "The moments are sizes, for each element's outermost atoms, however deep those lie. Each is within a sphere whose radius is about 0.4 of its atom's shortest bond, so a change in that bond at the face changes the value by that alone.", "The cut parts a slightly buckled plane of atoms, and a face that ends in the whole plane can have very different values.", "The cut breaks 21.2 Sc–Co (2.70 to 3.27 Å), 21.2 Sc–Ge (2.81 to 2.90 Å), 14.1 Sc–Sc (3.33 to 3.50 Å) and 7.1 Co–Ge (2.42 Å) bonds per nm², for the two new faces together.", "The slab is bare and stoichiometric. A learned potential (PET-OMat) chose its cut and starting positions, from which r²SCAN relaxed it. A reconstruction may have been missed, and no other thickness was tried.", "The remaining notes are on the crystal's structure and ground state.", "r²SCAN can give a metal moments that are too large, or that the real one lacks, and can choose the wrong order."], "caution": "The crystal's structure or ground state is in some doubt; see the notes after the results.", "values": {"surface_energy_J_per_m2": 1.87, "work_function_eV": 2.75, "tensile_surface_stress_averaged_over_directions_N_per_m": 1.5, "outer_atoms_move_out_from_slab_middle_A": {"Sc": -0.24}, "moment_within_spheres_of_topmost_atoms_μB": {"Co": 0.48}, "their_moment_within_spheres_in_the_crystal_μB": {"Co": 0.98}}, "structure": {"cell": {"a": 6.534, "b": 4.069, "c": 6.952}, "sites": [["Sc", "4c", 0.0096, 0.25, 0.2036], ["Co", "4c", 0.3468, 0.25, 0.9401], ["Ge", "4c", 0.2134, 0.25, 0.608]], "relaxed_in": "r²SCAN", "starting_structure": "a calculated one from the Materials Project", "slab": {"atoms": 48, "thickness_A": 13.1, "surface_cell": {"a": 6.95, "b": 8.14, "gamma": 90.0}}}, "ground_state": {"method": "r²SCAN", "program": "dft", "energy_above_hull_meV_per_atom": 0, "magnetic_order": "antiferromagnetic"}, "notes_on_the_results": {"notes": ["The remaining notes are on the crystal's structure and ground state.", "Learned potentials relaxed some other structures of this formula and put them higher, and DFT didn't calculate them, so one may still be lower.", "In its magnetic order, a distortion strains the crystal by up to 0.4% and shifts atoms by up to 0.01 Å, which is averaged out in the structure that is given."]}, "run_times": {"this_property": ["The learned potential PET-OMat, first guess at the structure, which DFT may not use (24 atoms): 9 s on 4 vCPUs (AMD EPYC).", "The learned potential PET-OMat, screening and relaxations of candidate slabs, 3 runs (at most 96 atoms): from 93 s (1 face) to 4.2 min (11 faces) on 16 vCPUs (AMD EPYC), summing to 7.9 min.", "r²SCAN relaxation in a fixed cell, 3 runs (spin-polarised, cell with vacuum): from 2.5 min (48 atoms, 30 k-points, 5 steps) to 4.2 min (48 atoms, 30 k-points, 8 steps) on 16 vCPUs (AMD EPYC), summing to 9.8 min.", "r²SCAN single point, 6 runs (spin-polarised): from 2.0 min (24 atoms, 560 k-points) to 5.8 min (48 atoms, 56 k-points, cell with vacuum) on 16 vCPUs (AMD EPYC), summing to 23 min.", "Together these used 11 vCPU-hours.", "These runs were for 3 cuts of its faces together."]}}